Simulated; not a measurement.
{"formula": "NpBr4", "space_group": "C2/m", "property": "orbital make-up of the electronic states", "method": {"name": "r²SCAN+rVV10, with Löwdin's projections of the states", "program": "our DFT code", "known_error": "In our tests on 61 crystals, our DFT code and VASP agreed within 0.05 eV on a centre and 1 point on a share nine times in ten, but another choice of orbitals often changes a share by 10 to 60% of itself, and typically moves a centre by 0.1 eV, or by 0.3 for an early metal's d and 0.7 for a metal's p."}, "notes": ["Our DFT code projects the states on free atoms' orbitals, made orthogonal by Löwdin's method, and our own script averages over energy, so counts and shares are approximate.", "A shell's centre is the mean energy of the middle 80% of its filled states, over all its element's atoms, and its marks are the means around their 10% and 90% points. Its count includes its share of the bonds, so a formally empty shell has one too.", "Energies are from the valence-band top, and states are counted down to −12 eV, or −17 for Np 6d and Br 4p. A shell may have gaps between its marks, so its centre is a mean and needn't be a level. Weight in a distant band can pull a mark far out, and the centre too.", "In reality the 5f states of Np are much changed by spin–orbit coupling and by correlation, which are left out, so their figures are only a rough guide.", "The shares of the highest filled and the lowest empty state are means over any states that are degenerate with them. Those within 0.3 eV can differ, since a flatter band nearby can outweigh that state.", "The rest of the states lies in shells that aren't named, such as most elements' outer s, or in no orbital, as between the atoms. Most metals' empty p shells aren't projected on, so their neighbours' counts and shares take in part of that weight.", "The d shell of Np is wide enough to take in part of the neighbours' states, so its weight in the filled states can be too high.", "These states are calculated without spin–orbit coupling, which would split Br 4p.", "The remaining notes are on the crystal's structure and ground state.", "A partly filled 5f shell has several states in r²SCAN, and a calculation can end in one that is up to 0.1 eV per atom above the lowest, with another gap and another ranking of the magnetic orders.", "The ground state's moments on neptunium are the spins alone, without the orbital moments that spin–orbit coupling brings. The real moments on neptunium, and their order, may be quite different, or they may vanish.", "r²SCAN puts the filled 5f levels of neptunium too high and the empty ones too low, so the real gap may be much wider than r²SCAN's, as it was by 1.5 to 2 eV in our tests of three dioxides.", "With spin–orbit coupling a gap in r²SCAN+rVV10 is usually too narrow, so it needn't be nearer the real one than the gap without.", "r²SCAN+rVV10 can choose the wrong magnetic order, or give one to a crystal that really has none."], "caution": "The crystal's structure or ground state is in some doubt; see the notes after the results.", "values": {"filled_shells": {"Np 6d": {"electrons_per_atom": 2.2, "centre_eV": null, "lower_mark_eV": null, "upper_mark_eV": -1.3}, "Np 5f": {"electrons_per_atom": 3.9, "centre_eV": -0.86, "lower_mark_eV": -2.0, "upper_mark_eV": -0.2}, "Br 4p": {"electrons_per_atom": 5.2, "centre_eV": -1.89, "lower_mark_eV": -3.3, "upper_mark_eV": -0.6}}, "shares_within_0.3_eV_of_the_valence_band_top_percent": {"Np 5f": 56, "Br 4p": 42, "Np 6d": 2, "the rest": 1}, "shares_within_0.3_eV_of_the_conduction_band_bottom_percent": {"Np 5f": 86, "Br 4p": 11, "Np 6d": 2, "the rest": 1}, "shares_of_the_highest_filled_state_percent": {"Np 5f": 55, "Br 4p": 42, "Np 6d": 2, "the rest": 1}, "shares_of_the_lowest_empty_state_percent": {"Np 5f": 84, "Br 4p": 11, "Np 6d": 3, "the rest": 2}, "other_spins_edge_below_the_valence_band_top_eV": 0.31, "other_spins_edge_above_the_conduction_band_bottom_eV": 1.04, "top_and_bottom_have_opposite_spins": false}, "structure": {"cell": {"a": 11.186, "b": 8.754, "c": 6.936, "beta": 98.47}, "sites": [["Np", "4i", 0.1955, 0, 0.4464], ["Br", "4i", 0.0603, 0, 0.7574], ["Br", "4i", 0.3346, 0, 0.1696], ["Br", "8j", 0.1389, 0.3063, 0.3108]], "relaxed_in": "r²SCAN+rVV10", "starting_structure": "a calculated one, made by putting other elements into a structure from the Materials Project or the Crystallography Open Database and relaxing it with the learned potential PET-OMat"}, "ground_state": {"method": "r²SCAN+rVV10", "program": "our DFT code", "energy_above_hull_meV_per_atom": 10, "magnetic_order": "ferromagnetic", "kind_of_order_is_decided_in_this_method": false}, "notes_on_the_results": {"notes": ["Part of Np 6d lies far down, among the s bands, which pull its lower mark down to −14.1 eV, and can pull its centre too, which comes out at −4.18 eV, so neither is given as a value.", "The remaining notes are on the crystal's structure and ground state.", "The crystal lies 10 meV per atom above another structure of this formula, one built by analogy with a form of ThBr₄, in space group I4_1/a.", "The magnetic order is undecided, since the lowest states are too close to rank with confidence.", "The magnetic order is in doubt, since the runs that ranked the orders may have filled the orbitals differently."]}, "run_times": {"this_property": ["Our DFT code, r²SCAN+rVV10 single point with density of states (10 atoms, 5×5×5 k-mesh, 8×8×8 k-mesh for the density of states, spin-polarised): 60 s on 16 vCPUs (AMD EPYC)."]}}